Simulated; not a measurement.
{"formula": "YCu3Pd4O12", "space_group": "Im-3", "property": "relaxed structure and formation energy", "method": {"name": "r²SCAN+U (U = 3 eV on Cu)", "program": "dft", "known_error": "On oxides, oxysalts and halides of mono- and divalent Cu in our tests, each left out of the fit of its elements' energies, it missed measured formation enthalpies by 0.02 eV per atom on average. Its competing phases and elements may have used any of our builds. Put on one zero, their energies agreed within 0.13 meV per atom in nine of ten, but about one magnetic run in fifty ended in another state."}, "notes": ["A learned potential took the relaxation's first steps, and DFT finished it. No distortion of lower symmetry was looked for, except any that an order of spins or orbitals brings, so the crystal may be unstable against one.", "The hull is built from a list of measured and predicted phases of these elements, in the same method. Most of those were relaxed by a learned potential and then loosely by DFT, which in a few left the potential's cell as it was.", "The energies of the metals with a U, and of O₂, F₂ and Cl₂, each have a shift that is fitted to measured formation enthalpies.", "The states at the Fermi level are averaged over about 0.1 eV.", "Our list of phases has no other structure of this formula, so none was compared.", "r²SCAN+U can choose the wrong magnetic order, or give one to a crystal that really has none."], "caution": "Some of these results are doubtful; see the notes after them.", "values": {"formation_energy_eV_per_atom": -1.059, "energy_above_hull_meV_per_atom": 51, "band_gap_eV": 0.0, "states_at_fermi_level_per_eV_per_atom": 0.24, "unenhanced_sommerfeld_coefficient_mJ_per_K2_per_mol_of_atoms": 0.58, "density_g_per_cm3": 7.09, "volume_Å3_per_atom": 10.51, "magnetic_order": "ferromagnetic", "kind_of_order_is_decided_in_this_method": false, "net_moment_μB_per_formula_unit": 3.22, "dimensions_of_bonding": 3, "is_polar": false, "nearest_neighbours_Å": {"Cu–O": 1.95, "Pd–O": 2.01, "Y–O": 2.56}, "neighbours": {"Y": "12 O at 2.56 Å [YO₁₂ icosahedron]", "Cu": "4 O at 1.95 Å [CuO₄ square, angles 79 to 101°]", "Pd": "6 O at 2.01 Å [PdO₆ octahedron, angles 86 to 94°]", "O": "1 Cu at 1.95 Å, 2 Pd at 2.01 Å and 1 Y at 2.56 Å"}, "shortest_distances_of_other_pairs_Å": {"Y–Pd": 3.24, "Cu–Pd": 3.24, "Y–Cu": 3.75, "Cu–Cu": 3.75, "Pd–Pd": 3.75}, "lowest_mixture_of_other_formulas": [{"formula": "CuPd3O6", "space_group": "Cmmm", "share_of_atoms": 0.5, "formation_energy_eV_per_atom": -0.661, "structure_is_from": "OQMD"}, {"formula": "Y2Pd2O7", "space_group": "Fd-3m", "share_of_atoms": 0.275, "formation_energy_eV_per_atom": -2.241, "structure_is_from": "Alexandria"}, {"formula": "CuO", "space_group": "C2/c", "share_of_atoms": 0.2, "formation_energy_eV_per_atom": -0.813, "structure_is_from": "the Materials Project"}, {"formula": "O2", "share_of_atoms": 0.025}], "energy_above_that_mixture_meV_per_atom": 51}, "structure": {"cell": {"a": 7.491}, "sites": [["Y", "2a", 0, 0, 0], ["Cu", "6b", 0, 0.5, 0.5], ["Pd", "8c", 0.25, 0.25, 0.25], ["O", "24g", 0, 0.1656, 0.2996]], "relaxed_in": "r²SCAN+U (U = 3 eV on Cu)", "before_relaxation": {"source": "a calculated one from the Alexandria database", "space_group": "Im-3", "cell": {"a": 7.599}, "sites": [["Y", "2a", 0, 0, 0], ["Cu", "6b", 0, 0.5, 0.5], ["Pd", "8c", 0.25, 0.25, 0.25], ["O", "24g", 0, 0.1604, 0.304]]}}, "notes_on_the_results": {"notes": ["Through its 12 O, Y shares faces with 8 Pd, and edges with 6 Cu. Through its 4 O, Cu shares edges with 2 Y, and corners with 8 Pd. Through its 6 O, Pd shares faces with 2 Y, and corners with 6 Cu and 6 Pd (Pd–O–Pd 137°).", "The formation energy is relative to hcp Y (ferromagnetic in r²SCAN, unlike the real metal; the moments lower that metal by about 40 meV per Y atom), Cu's fitted energy, fcc Pd (ferromagnetic in r²SCAN, unlike the real metal; the moments lower that metal by about 10 meV per Pd atom) and O₂'s fitted energy.", "The magnetic order is undecided, since the lowest states are too close to rank with confidence.", "Occupations of the d shells' natural orbitals, out of 1 for each spin, with U = 3 eV on Cu: Cu, majority 1.00, 0.99 × 2, 0.98 × 2 and minority 1.00, 0.99 × 2, 0.98, 0.39.", "The electrons with a U may settle in several states, and this is the lowest that a search found in this cell.", "The crystal comes out as a metal with its U, which suits insulators: a U favours moments, and an order of charges or orbitals that would open a gap can be missed."]}, "run_times": {"relaxation_and_ground_state": ["The learned potential PET-MAD, first guess at the structure, which DFT may not use (20 atoms): 22 s on 4 vCPUs (AMD EPYC).", "r²SCAN+U single point, 8 runs (20 atoms): from 12 s (5×5×5 k-mesh, light settings) to 23 s (5×5×5 k-mesh, spin-polarised, light settings) on 4 vCPUs (Intel Xeon), summing to 2.5 min.", "r²SCAN+U single point, 7 runs (spin-polarised): from 20 s (40 atoms, 54 k-points, light settings) to 83 s (20 atoms, 8×8×8 k-mesh) on 16 vCPUs, summing to 4.3 min.", "r²SCAN+U search for the lowest filling of the orbitals, 2 runs (20 atoms, 3×3×3 k-mesh, spin-polarised, light settings): 15 to 31 s each on 4 vCPUs (Intel Xeon).", "r²SCAN+U relaxation (20 atoms, 6×6×6 k-mesh, spin-polarised, 6 steps): 17 s on 16 vCPUs (AMD EPYC).", "r²SCAN+U single point with band energies (20 atoms, 8×8×8 k-mesh, bands at 64 k-points, spin-polarised): 21 s on 16 vCPUs (Intel Xeon).", "Together these used 94 vCPU-minutes."]}}